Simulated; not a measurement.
{"formula": "La8Zn2Al", "space_group": "C2/m", "property": "electric field gradients and quadrupole couplings", "method": {"name": "r²SCAN", "program": "dft", "known_error": "In our tests on 74 crystals, 83 quadrupole couplings of various elements lay typically 10% from the measured ones, and within 25% four times in five, though small ones can be far off."}, "notes": ["The gradients are for atoms at rest. Vzz is the tensor's principal value of largest size. A coupling is the size of eQVzz/h, for the isotope's tabulated quadrupole moment Q (Stone, IAEA, INDC(NDS)-0833, 2021). A site's number counts its element's sites in the structure's order."], "caution": "Some of these results are doubtful; see the notes after them.", "structure": {"cell": {"a": 16.857, "b": 5.423, "c": 8.895, "beta": 121.22}, "sites": [["La", "4i", 0.1, 0, 0.4427], ["La", "4i", 0.1818, 0, 0.9685], ["La", "4i", 0.3598, 0, 0.7995], ["La", "4i", 0.4269, 0, 0.279], ["Zn", "4i", 0.2754, 0, 0.3864], ["Al", "2a", 0, 0, 0]], "relaxed_in": "r²SCAN", "starting_structure": "a calculated one from the Alexandria database"}, "values": {"sites": {"La1": {"Vzz_1e21_V_per_m2": 8.32, "asymmetry": 0.54, "isotope": "139La", "quadrupole_coupling_size_MHz": 41.5, "highest_NQR_line_MHz": 8.61}, "La2": {"Vzz_1e21_V_per_m2": 18.3, "asymmetry": 0.61, "isotope": "139La", "quadrupole_coupling_size_MHz": 91.2, "highest_NQR_line_MHz": 18.8}, "La3": {"Vzz_1e21_V_per_m2": 5.32, "asymmetry": 0.64, "isotope": "139La", "quadrupole_coupling_size_MHz": 26.5, "highest_NQR_line_MHz": 5.43}, "La4": {"Vzz_1e21_V_per_m2": -13.9, "asymmetry": 0.02, "isotope": "139La", "quadrupole_coupling_size_MHz": 69.1, "highest_NQR_line_MHz": 14.8}, "Zn": {"Vzz_1e21_V_per_m2": 0.49, "asymmetry": 0.55, "isotope": "67Zn", "quadrupole_coupling_size_MHz": 1.45, "highest_NQR_line_MHz": 0.414}, "Al": {"Vzz_1e21_V_per_m2": -0.54, "asymmetry": 0.09, "Vzz_axis": "at 37° to its shortest bond (to La)", "isotope": "27Al", "quadrupole_coupling_size_MHz": 1.92, "highest_NQR_line_MHz": 0.575}}}, "ground_state": {"method": "r²SCAN", "program": "dft", "energy_above_hull_meV_per_atom": 44, "magnetic_order": "none"}, "notes_on_the_results": {"notes": ["By Löwdin's projections, Al's p orbital along the axis of Vzz holds 0.78 electrons, and the two across it 0.78 each on average. These counts move charge from anions to cations, so they compare only between sites with like neighbours, and to about 0.03 electron. In our tests an imbalance of under 0.2 electron followed the gradient poorly.", "At La1, La2, La3, La4 and Zn, a coarser mesh of k-points may change the gradient by up to a quarter, or by 0.04 × 10²¹ V/m² where it is small."]}, "run_times": {"this_property": ["r²SCAN single point with electric field gradients, 2 runs (11 atoms): 16 s (270 k-points) and 23 s (560 k-points) on 16 vCPUs (AMD EPYC).", "r²SCAN single point (11 atoms, 270 k-points): 23 s on 16 vCPUs (AMD EPYC).", "Together these used 17 vCPU-minutes."]}}